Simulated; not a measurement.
{"material": "amorphous Si₅₆Al₂₆Zr₁₈ oxynitride with 48% N", "family": "silicate glasses and oxynitrides", "design": {"base": "Si", "second": "Zr", "second_percent": 18, "third": "Al", "third_percent": 26, "fourth": null, "fourth_percent": 0, "nitrogen": 48}, "nominal_atomic_percent": {"Al": 10.37, "N": 28.86, "O": 31.27, "Si": 22.33, "Zr": 7.18}, "method": "One cell of this glass, which learned potentials quenched from the melt and DFT then relaxed. One cell's values scatter about the glass's. Springs kept the hot anions from pairing. So fast a quench leaves more disorder than a real glass has, and the composition may really crystallise or unmix. VASP then calculated the cells in r²SCAN+rVV10 at one k-point, without spin. A cell counts as relaxed if no force is over 0.15 eV/Å. A learned potential proposes how the ions follow a strain or a field, and directions in which it slides are pinned. That can leave one cell's modulus a fifth too high. The moduli are Voigt's averages, an upper bound. Neighbours are counted within 1.32 times the cation's usual distance to its three nearest anions, and their means are over the cations. The mean bond length averages each kind of bond's median. The formation energy is from the elements' crystals and molecules, whose runs had their own cutoff and k-meshes, with no correction. The electrons' responses are plain r²SCAN's. The spectrum is of independent electrons on a finer mesh, with the empty bands raised by HSE06's shift. Tauc's line is fitted where α is 30,000 to 200,000 per cm, and no gap is given where it ends well below the cells' lowest transitions. The index is at 633 nm, from ε∞ in a finite field, with that spectrum's dispersion.", "check_against_measurements": {"summary": "Against measurements on dense films and bulk glasses of oxides and oxynitrides, this method's mean error, and its root-mean-square error in a change, were: density 1% low and 5% (45 cases); Young's modulus 18% low and 21% (29 cases); index 1% high and 3% (34 cases); dielectric constant κ 3% low and 37% (76 cases); Tauc gap 13% low and 23% (31 cases, and 1 with no value). Over amorphous materials of all sorts, they were 1% high and 2% for 50 bond lengths, and 1% high and 13% for 53 coordination numbers. No formation energy or thermal conductivity was compared.", "properties": {"density": {"bar": "met", "least_change_taken_as_resolved": "12%"}, "Young's modulus": {"bar": "missed, with an error in a change of 21% (23% among films), against a bar of 11% and 64% for predicting no change", "least_change_taken_as_resolved": "26%"}, "refractive index": {"bar": "missed, with an error in a change of 4.1% among films, against a bar of 3.5% and 19% for predicting no change", "least_change_taken_as_resolved": "7%"}, "dielectric constant κ": {"bar": "missed, with an error in a change of 37% (45% among films), against a bar of 15% and 90% for predicting no change", "least_change_taken_as_resolved": "45%"}, "Tauc gap": {"bar": "missed, with an error in a change of 23%, against a bar of 9% and 39% for predicting no change", "least_change_taken_as_resolved": "26%"}, "mean bond length": {"bar": "missed, with an error in a change of 2.7% among films, against a bar of 2% and 22% for predicting no change", "least_change_taken_as_resolved": "4%"}, "mean coordination number": {"bar": "missed, with an error in a change of 13% (15% among films), against a bar of 10% and 69% for predicting no change", "least_change_taken_as_resolved": "17%"}}}, "atoms_in_the_cell": {"Al": 10, "N": 28, "O": 31, "Si": 22, "Zr": 7}, "density_g_per_cm3": 3.392, "youngs_modulus_gpa": 158.088, "mean_coordination": 4.487, "mean_bond_length_angstrom": 1.852, "formation_energy_ev_per_atom": -2.174, "static_dielectric_constant": 9.687, "refractive_index": 1.937, "tauc_gap_ev": 4.184, "bulk_modulus_gpa": 119.218, "shear_modulus_gpa": 61.802, "electronic_dielectric_constant": 3.632, "hse06_gap_between_levels_at_gamma_ev": 3.782, "failures": [], "structure_from_the_learned_potential": {"cubic_cell_side_angstrom": 10.584, "positions_angstrom": {"Al": [[2.693, 3.282, 8.111], [8.533, 8.472, 10.582], [3.591, 10.566, 5.059], [10.159, 4.423, 9.084], [9.301, 10.009, 7.958], [3.293, 8.0, 0.092], [4.958, 3.017, 3.101], [3.204, 5.749, 4.767], [9.359, 0.395, 0.333], [8.19, 5.177, 6.979]], "N": [[2.243, 1.804, 9.073], [10.188, 1.091, 4.983], [6.351, 8.043, 4.107], [1.539, 7.221, 10.153], [4.338, 7.203, 8.872], [0.866, 8.107, 3.404], [5.985, 4.693, 0.014], [4.704, 0.584, 8.915], [1.767, 7.309, 7.509], [4.387, 3.046, 7.39], [8.465, 4.35, 9.808], [5.809, 3.021, 4.706], [3.541, 7.244, 3.71], [7.495, 8.708, 1.664], [7.689, 1.202, 4.19], [4.268, 9.369, 6.248], [6.594, 5.362, 7.953], [2.587, 9.498, 9.317], [2.746, 4.987, 8.715], [6.908, 7.428, 10.059], [0.534, 3.296, 7.858], [8.997, 9.142, 4.082], [7.805, 3.878, 2.693], [2.295, 1.249, 5.553], [5.673, 6.552, 1.846], [0.102, 0.64, 7.513], [4.798, 9.007, 0.785], [10.269, 8.458, 8.311]], "O": [[6.194, 1.059, 6.676], [8.473, 3.443, 6.785], [6.602, 2.595, 8.8], [3.311, 3.903, 5.009], [3.53, 1.941, 3.311], [3.892, 5.981, 6.439], [0.455, 5.559, 2.356], [2.349, 8.44, 1.521], [3.166, 9.876, 3.462], [10.049, 9.323, 0.77], [3.355, 5.935, 0.558], [7.479, 5.354, 5.36], [3.329, 0.78, 0.731], [0.862, 9.43, 5.628], [8.454, 10.066, 9.561], [5.112, 5.528, 4.332], [9.27, 6.862, 0.475], [9.777, 5.763, 7.699], [1.46, 5.668, 4.855], [5.285, 0.302, 4.455], [8.306, 10.097, 6.376], [5.992, 1.8, 2.18], [8.359, 6.496, 3.133], [0.72, 4.686, 10.386], [8.557, 1.316, 1.581], [9.724, 4.577, 4.52], [10.021, 7.312, 5.746], [6.358, 8.162, 7.538], [10.273, 1.548, 10.008], [1.112, 3.248, 3.945], [4.265, 4.197, 2.106]], "Si": [[0.628, 4.859, 3.767], [6.08, 6.908, 8.659], [5.395, 1.84, 7.991], [0.605, 1.752, 8.71], [0.049, 7.15, 7.24], [6.267, 1.512, 5.08], [0.827, 0.433, 5.961], [7.844, 8.159, 3.215], [4.8, 5.25, 1.054], [3.156, 0.582, 9.701], [1.329, 8.357, 8.873], [5.183, 6.913, 3.493], [2.544, 2.576, 4.449], [8.206, 5.006, 3.923], [10.498, 8.462, 4.682], [8.83, 0.125, 4.841], [7.625, 2.097, 2.612], [6.854, 4.126, 9.273], [2.031, 5.56, 10.12], [3.172, 6.35, 7.844], [2.495, 8.393, 3.139], [6.139, 7.992, 0.921]], "Zr": [[6.256, 9.215, 5.774], [10.132, 2.938, 6.023], [0.372, 7.502, 1.427], [7.878, 5.374, 0.905], [4.451, 9.255, 8.197], [5.348, 4.398, 6.103], [4.561, 0.105, 2.017]]}}, "structure_relaxed_by_dft": {"cubic_cell_side_angstrom": 10.574, "positions_angstrom": {"Al": [[2.703, 3.298, 8.12], [8.519, 8.462, 10.556], [3.613, 10.52, 5.072], [10.136, 4.441, 9.097], [9.287, 10.03, 7.948], [3.291, 8.013, 0.082], [4.931, 3.02, 3.122], [3.208, 5.72, 4.756], [9.331, 0.389, 0.334], [8.179, 5.189, 6.963]], "N": [[2.238, 1.815, 9.059], [10.195, 1.09, 4.94], [6.346, 8.012, 4.095], [1.549, 7.231, 10.138], [4.333, 7.204, 8.856], [0.855, 8.097, 3.389], [5.958, 4.678, 0.001], [4.701, 0.618, 8.938], [1.755, 7.302, 7.499], [4.384, 3.064, 7.394], [8.445, 4.355, 9.815], [5.818, 3.015, 4.708], [3.533, 7.215, 3.697], [7.487, 8.701, 1.651], [7.682, 1.205, 4.175], [4.312, 9.34, 6.272], [6.584, 5.348, 7.945], [2.603, 9.504, 9.285], [2.73, 5.003, 8.707], [6.899, 7.415, 10.049], [0.501, 3.315, 7.877], [8.981, 9.127, 4.071], [7.801, 3.892, 2.685], [2.311, 1.211, 5.543], [5.675, 6.532, 1.835], [0.081, 0.694, 7.474], [4.786, 9.005, 0.782], [10.26, 8.476, 8.293]], "O": [[6.182, 1.068, 6.681], [8.421, 3.445, 6.76], [6.616, 2.585, 8.783], [3.331, 3.874, 4.968], [3.526, 1.909, 3.303], [3.883, 5.95, 6.429], [0.446, 5.536, 2.366], [2.343, 8.429, 1.52], [3.176, 9.845, 3.475], [10.031, 9.314, 0.764], [3.343, 5.93, 0.563], [7.479, 5.386, 5.346], [3.294, 0.769, 0.743], [0.856, 9.406, 5.624], [8.427, 10.065, 9.545], [5.112, 5.506, 4.323], [9.26, 6.852, 0.453], [9.75, 5.771, 7.712], [1.464, 5.647, 4.87], [5.3, 0.276, 4.454], [8.304, 10.112, 6.356], [5.976, 1.815, 2.183], [8.373, 6.494, 3.117], [0.71, 4.699, 10.398], [8.53, 1.32, 1.571], [9.711, 4.556, 4.531], [9.989, 7.295, 5.741], [6.396, 8.123, 7.522], [10.261, 1.522, 9.995], [1.11, 3.225, 3.962], [4.251, 4.183, 2.102]], "Si": [[0.627, 4.835, 3.781], [6.07, 6.881, 8.656], [5.385, 1.849, 7.99], [0.603, 1.769, 8.705], [0.043, 7.151, 7.236], [6.265, 1.501, 5.081], [0.827, 0.424, 5.935], [7.83, 8.148, 3.2], [4.785, 5.236, 1.047], [3.145, 0.591, 9.696], [1.336, 8.363, 8.855], [5.174, 6.892, 3.481], [2.54, 2.54, 4.449], [8.211, 5.012, 3.92], [10.478, 8.441, 4.673], [8.836, 0.136, 4.802], [7.612, 2.112, 2.609], [6.847, 4.114, 9.268], [2.023, 5.568, 10.117], [3.168, 6.358, 7.826], [2.489, 8.374, 3.137], [6.125, 7.991, 0.916]], "Zr": [[6.302, 9.172, 5.761], [10.095, 2.894, 6.057], [0.37, 7.493, 1.418], [7.847, 5.395, 0.913], [4.535, 9.272, 8.218], [5.355, 4.396, 6.103], [4.547, 0.126, 2.025]]}}, "run_times": ["melt and quench on the learned potential PET-MAD-S 1.6 (with VASP's single points, to correct its pressure), 6 runs (98 to 103 atoms): 5,332 to 8,030 s each on 4 vCPUs (AMD EPYC).", "r²SCAN+rVV10 relaxation in VASP, 6 runs (98 to 103 atoms): 193 to 439 s each on 16 vCPUs (Intel Xeon).", "r²SCAN response to a field in VASP, 4 runs (98 to 103 atoms): 731 to 1,106 s each on 16 vCPUs (AMD EPYC, Intel Xeon).", "r²SCAN+rVV10 force constants in VASP, 4 runs (98 to 103 atoms): 301 to 651 s each on 16 vCPUs (AMD EPYC).", "r²SCAN+rVV10 elastic constants in VASP, 5 runs (98 to 103 atoms): 411 to 846 s each on 16 vCPUs (Intel Xeon).", "HSE06 levels in VASP, 4 runs (98 to 103 atoms): 87 to 151 s each on 16 vCPUs (AMD EPYC, Intel Xeon).", "r²SCAN optical spectrum in VASP, 4 runs (98 to 103 atoms): 357 to 809 s each on 16 vCPUs (AMD EPYC, Intel Xeon).", "r²SCAN+rVV10 elastic constants in VASP, with no result: 752 s on 16 vCPUs (Intel Xeon)."]}